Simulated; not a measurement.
{"formula": "Mg(AsF6)2", "space_group": "P-1", "property": "band gap", "method": {"name": "HSE06, without phonons or spin–orbit coupling, but for the values that name the coupling", "program": "dft"}, "notes": ["Coordinates of k are in the reciprocal axes of the conventional cell."], "values": {"band_gap_eV": 7.74, "gap_type": "indirect", "valence_top_at": "zone-boundary point k = (0, 0, 0.5)", "conduction_bottom_at": "Γ", "least_direct_gap_eV": 7.77, "least_direct_gap_at": "Γ", "band_gap_with_spin_orbit_eV": 7.74}, "structure": {"cell": {"a": 4.818, "b": 5.165, "c": 8.346, "alpha": 74.37, "beta": 89.49, "gamma": 62.41}, "sites": [["Mg", "1a", 0, 0, 0], ["As", "2i", 0.2638, 0.5054, 0.7395], ["F", "2i", 0.0197, 0.2743, 0.427], ["F", "2i", 0.0168, 0.7229, 0.8689], ["F", "2i", 0.0825, 0.2668, 0.8056], ["F", "2i", 0.4407, 0.7292, 0.7091], ["F", "2i", 0.4651, 0.7361, 0.0679], ["F", "2i", 0.4865, 0.7393, 0.3595]], "relaxed_in": "r²SCAN+rVV10", "starting_structure": "a guess, made by putting other elements into another crystal's structure, and relaxing or resizing it with learned potentials"}, "ground_state": {"method": "r²SCAN+rVV10", "program": "dft", "energy_above_hull_meV_per_atom": 0, "band_gap_eV": 6.1, "magnetic_order": "none"}, "notes_on_the_results": {"notes": ["Spin–orbit coupling doesn't change the gap in r²SCAN on this structure, and so is taken not to change HSE06's."], "on_the_method": {"known_error": "In our tests on 19 halides to which it gave over 6 eV, HSE06 was 2 eV narrower than the measured gap on average."}}, "run_times": {"this_property": ["HSE06 single point with band energies (15 atoms, 32 k-points, bands at 2 k-points): 15 s on 16 vCPUs (AMD EPYC).", "r²SCAN single point (15 atoms, 60 k-points): 10 s on 4 vCPUs (AMD EPYC).", "r²SCAN single point (15 atoms, 224 k-points): 8 s on 16 vCPUs (AMD EPYC).", "r²SCAN single point with band energies (15 atoms, 60 k-points, bands at 193 k-points): 15 s on 16 vCPUs (AMD EPYC).", "r²SCAN single point with band energies (15 atoms, 60 k-points, bands at 22 k-points): 10 s on 4 vCPUs (AMD EPYC).", "r²SCAN+SOC single point with band energies (15 atoms, 60 k-points, with a search for the band edges over many further k-points): 16 s on 16 vCPUs (AMD EPYC).", "Together these used 16 vCPU-minutes.", "Of these, the runs added for a study of the band edges with spin–orbit coupling (methods run: r²SCAN, r²SCAN+SOC) used 12 vCPU-minutes.", "A calculation may also rest on runs that weren't added for it."]}}